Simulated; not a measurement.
{"series": "The hops that limit the travel of guests with a vacancy of Ga in zinc-blende GaAs, at the charge -3", "what_changes": "the guest", "about": "These values are gathered from the members' own records, and the series may have further members that aren't given here. A pair of members is compared in the methods that have both. The methods disagree on it if two put it in opposite orders, each by more than any stated margin, and it's otherwise too close to tell if one is within that margin. Signs are counted likewise. A percentage is null where the mean size is within the margin. Agreement between methods doesn't show that they're right.", "quantities": [{"quantity": "the migration volume, in Å³", "methods_and_checks": ["Plane-wave PAW DFT, from supercells' stresses, with each method on its own lattice. This kind missed its check against measurements. The main methods missed five measured migration volumes, all small, by 93% of their mean size on average. Only one was in a host with a gap, germanium, where r²SCAN has the right sign but over twice the size. No saddle's anisotropy was checked. A migration volume can depend on the supercell's size, mostly in oxides and Ge. In r²SCAN a larger supercell changed 13 of 77 migration volumes by over 10% and 0.5 Å³, with a median of 19% among those. Ten of them were among the 32 in oxides, and two among the five in Ge."], "members": [{"member": "Al on a site of Ga paired with a vacancy of Ga", "note": "The atom that moves most is Ga.", "r²SCAN": 1.2, "HSE06": 1.0, "PBEsol": 1.5}, {"member": "B on a site of Ga paired with a vacancy of Ga", "note": "The atom that moves most is B.", "r²SCAN": 12.7, "HSE06": 13.0, "PBEsol": 10.0}, {"member": "Fe on a site of Ga paired with a vacancy of Ga", "note": "The atom that moves most is Ga.", "r²SCAN": -0.4, "HSE06": -1.8, "DD-r²SCAN": -0.7}, {"member": "Sc on a site of Ga paired with a vacancy of Ga", "note": "The atom that moves most is Ga.", "r²SCAN": -0.4, "HSE06": -0.7, "PBEsol": -1.1}, {"member": "Y on a site of Ga paired with a vacancy of Ga", "note": "The atom that moves most is Ga.", "r²SCAN": 1.0, "HSE06": 1.7, "DD-r²SCAN": 1.0}], "agreement": {"margin": 0.7, "all methods": {"on_each_member's_sign": {"agree": 3, "disagree": 0, "too_close_to_tell": 2}, "on_each_pair's_order": {"agree": 8, "disagree": 0, "too_close_to_tell": 2}}, "HSE06 against r²SCAN": {"on_each_member's_sign": {"agree": 3, "disagree": 0, "too_close_to_tell": 2}, "on_each_pair's_order": {"agree": 8, "disagree": 0, "too_close_to_tell": 2}, "mean_difference": -0.18, "mean_absolute_difference_as_percent_of_the_mean_size": 18.5, "mean_absolute_difference_in_changes_between_members_as_percent_of_their_mean_size": 17.3}, "PBEsol against r²SCAN": {"on_each_member's_sign": {"agree": 2, "disagree": 0, "too_close_to_tell": 1}, "on_each_pair's_order": {"agree": 3, "disagree": 0}, "mean_difference": -1.03, "mean_absolute_difference_as_percent_of_the_mean_size": 25.9, "mean_absolute_difference_in_changes_between_members_as_percent_of_their_mean_size": 22.9}, "DD-r²SCAN against r²SCAN": {"on_each_member's_sign": {"agree": 1, "disagree": 0, "too_close_to_tell": 1}, "on_each_pair's_order": {"agree": 1, "disagree": 0}, "mean_difference": -0.15, "mean_absolute_difference_as_percent_of_the_mean_size": null, "mean_absolute_difference_in_changes_between_members_as_percent_of_their_mean_size": 21.4}}}]}